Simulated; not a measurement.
{"formula": "KNa2CuF8", "space_group": "P-1", "property": "magnetic ground state among collinear orders", "method": {"name": "r²SCAN", "program": "dft", "known_error": "On insulators without a U in our tests, it told rightly whether a magnet has a net moment or is an antiferromagnet in 124 of 135, missed measured ordered moments by 0.4 μB on average, and gave an order to 9 of 22 that really have none. Its competing phases and elements may have used any of our builds. Put on one zero, their energies agreed within 0.13 meV per atom in nine of ten, but about one magnetic run in fifty ended in another state."}, "notes": ["The moments are spins alone, and a site's is that within a sphere whose radius is about 0.4 of its atom's shortest bond.", "A label such as F2 counts that element's sites, in the structure's order."], "caution": "Some of these results are doubtful; see the notes after them.", "values": {"magnetic_order": "antiferromagnetic", "kind_of_order_is_decided_in_this_method": false, "net_moment_μB_per_formula_unit": 0.0, "site_moments_μB": {"Cu": [0.56, -0.56], "F2": [0.17, -0.17], "F3": [0.47, -0.47], "F4": [0.06, -0.06]}, "list_of_orders": [{"order": "the ground state's order (spins opposed in all of the Cu–Cu pairs at 4.60 Å, none at 5.18 Å, none at 7.00 Å and all at 7.02 Å)", "energy_meV_per_magnetic_atom": -31}, {"order": "spins opposed in all of the Cu–Cu pairs at 4.60 Å, none at 5.18 Å, all at 7.00 Å and none at 7.02 Å", "energy_meV_per_magnetic_atom": -30}, {"order": "parallel spins, with other directions of the spins on F (a net 1.0 μB per formula unit)", "energy_meV_per_magnetic_atom": -30}, {"order": "the same order of the metal spins, with other directions of the spins on F (a net 0.0 μB per formula unit)", "energy_meV_per_magnetic_atom": -30}, {"order": "parallel spins on Cu (a net 0.0 μB per formula unit)", "energy_meV_per_magnetic_atom": 0}]}, "structure": {"cell": {"a": 4.602, "b": 5.182, "c": 7.021, "alpha": 87.85, "beta": 70.61, "gamma": 82.38}, "sites": [["K", "1a", 0, 0, 0], ["Na", "2i", 0.3625, 0.4687, 0.3079], ["Cu", "1b", 0, 0, 0.5], ["F", "2i", 0.124, 0.2424, 0.613], ["F", "2i", 0.2132, 0.7284, 0.6087], ["F", "2i", 0.2866, 0.4923, 1.0006], ["F", "2i", 0.3322, 0.0053, 0.2721]], "relaxed_in": "r²SCAN", "starting_structure": "a calculated one from the Alexandria database"}, "ground_state": {"method": "r²SCAN", "program": "dft", "energy_above_hull_meV_per_atom": 46}, "notes_on_the_results": {"notes": ["By their coarse meshes of k-points, the list's energies can be several meV off.", "The magnetic order is undecided, since the lowest states are too close to rank with confidence. One of them has a net moment of 1.0 μB per formula unit, and the values are for another. Spins are opposed in all of the Cu–Cu pairs at 4.60 Å and in none at 5.18 Å. The spins form alternating (101) layers, 4.3 Å apart.", "This is the lowest state found from 30 collinear starts. The list's distances and energies, per Cu, are from rougher runs with fewer k-points, on one structure close to the final one. With the two compared states relaxed and with the full k-points, this state lies 25 meV per Cu below parallel spins. In the list, each spin on F was started as it lies to its nearest metal spin in this state, unless it has other directions. In the list, the lowest state with parallel spins has a net 1.0 μB per formula unit, and the compared run has 2.0, so much of the final difference may be a coupling of the spins on F, and not of the metal spins. The list leaves out further states, from −27 up.", "Without a U, the gap in r²SCAN of a compound with moments on an open d shell can be several times too narrow."]}}